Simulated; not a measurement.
{"formula": "Gd3Mg3AuTl2", "space_group": "P-62m", "property": "plasma frequency and Fermi velocity", "method": {"name": "r²SCAN", "program": "The DFT code and BoltzTraP2 26.3.1", "known_error": "In our tests on 28 metals, its plasma frequencies missed the measured ones by 13% in the median and were mostly too high, most of all in the magnets Fe and FeSn, at 1.7 and 2.6 times the measured."}, "notes": ["BoltzTraP2 interpolated the bands from 1025 irreducible k-points. The sums over the Fermi surface are at 300 K, without spin–orbit coupling. The plasma frequency is Drude's, unscreened. All electrons are taken to have one mean free path λ, which isn't calculated. Correlations that make electrons heavier are left out.", "These are the figures of the magnetic order that is given, and can change much with that order.", "The remaining notes are on the crystal's structure and ground state.", "r²SCAN can choose the wrong magnetic order in a metal."], "structure": {"cell": {"a": 7.567, "c": 4.521}, "sites": [["Gd", "3f", 0.4085, 0, 0], ["Mg", "3g", 0.7656, 0, 0.5], ["Au", "1a", 0, 0, 0], ["Tl", "2d", "1/3", "2/3", 0.5]], "relaxed_in": "r²SCAN", "starting_structure": "a calculated one from the Open Quantum Materials Database"}, "values": {"plasma_frequency_eV": 2.46, "rms_fermi_velocity_1e5_m_per_s": 3.73, "resistivity_times_mean_free_path_1e-16_ohm_m2": 35.0, "lowest_plasma_frequency_eV": 1.65, "highest_plasma_frequency_eV": 3.57, "resistivity_times_mean_free_path_along_best_axis_1e-16_ohm_m2": 18.2, "resistivity_times_mean_free_path_along_worst_axis_1e-16_ohm_m2": 64.6}, "ground_state": {"method": "r²SCAN", "program": "dft", "energy_above_hull_meV_per_atom": 0, "magnetic_order": "antiferromagnetic"}, "notes_on_the_results": {"notes": ["The plasma frequency is 1.65 eV in the ab plane and 3.57 along c, with a root mean square of 2.46. On their own k-mesh, these sums have 0.42 states per eV and atom at the Fermi level.", "The resistivity times λ is 64.6 × 10⁻¹⁶ Ω m² in the ab plane and 18.2 along c, with a harmonic mean of 35.0."]}, "run_times": {"this_property": ["r²SCAN single point with band energies, 8 runs (18 atoms, 240 k-points, spin-polarised): from 2.4 min (bands at 57 k-points) to 8.1 min (bands at 320 k-points) on 16 vCPUs, summing to 32 min.", "BoltzTraP2, band interpolation and Boltzmann transport, 4 runs (18 atoms): from 4 s (16 bands, 57 irreducible k-points) to 14 s (18 bands, 1,025 irreducible k-points) on 4 vCPUs (AMD EPYC), summing to 31 s.", "Together these used 8.6 vCPU-hours."]}}